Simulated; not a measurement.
{"formula": "Cs3Ag2I2Br3", "space_group": "I4/mmm", "property": "spin–orbit splittings at the band edges", "method": {"name": "r²SCAN with spin–orbit coupling", "program": "dft", "known_error": "In our tests on 11 semiconductors with no atom heavier than tellurium, r²SCAN's split-off energies were typically 5% under the measured ones (in Carrier and Wei, arXiv:cond-mat/0403409), while its gaps are usually too narrow, and its spin splittings have had only one test against measurement (Sakano et al., arXiv:1205.3005)."}, "notes": ["The bands, and so the gap, were made self-consistent with spin–orbit coupling, with no atom moved.", "The crystal has an inversion, which with time reversal keeps every level twofold, so no band's spins are split.", "Coordinates of k are in the reciprocal axes of the conventional cell.", "The remaining notes are on the crystal's structure and ground state.", "r²SCAN+rVV10 puts Cu's and Ag's filled d levels too high, so such a compound's gap is typically 1 to 2 eV too narrow, and can close."], "structure": {"cell": {"a": 5.485, "c": 28.247}, "sites": [["Cs", "2a", 0, 0, 0], ["Cs", "4e", 0, 0, 0.3643], ["Ag", "4e", 0, 0, 0.2139], ["I", "4d", 0, 0.5, 0.25], ["Br", "2b", 0, 0, 0.5], ["Br", "4e", 0, 0, 0.1209]], "relaxed_in": "r²SCAN+rVV10", "starting_structure": "a calculated one from the Alexandria database"}, "values": {"r²SCAN_gap_without_the_coupling_eV": 1.51, "r²SCAN_gap_with_the_coupling_eV": 1.49, "valence_top_at": "zone-boundary point k = (0.5, 0.5, 0)", "conduction_bottom_at": "zone-boundary point k = (0, 0, 1)", "valence_spin_splitting_meV": 0, "valence_spin_splitting_coefficient_α_eV_Å": 0, "conduction_spin_splitting_meV": 0, "conduction_spin_splitting_coefficient_α_eV_Å": 0}, "ground_state": {"method": "r²SCAN+rVV10", "program": "dft", "energy_above_hull_meV_per_atom": 68, "magnetic_order": "none"}, "notes_on_the_results": {"notes": ["Without the coupling, neither edge is a threefold level that lies clear of the other bands, so no split-off energy is given."]}, "run_times": {"this_property": ["r²SCAN single point, 2 runs (10 atoms): 6 s (25 k-points) and 23 s (100 k-points) on 4 vCPUs (Intel Xeon).", "r²SCAN single point with band energies, 3 runs (10 atoms, 25 k-points): from 9 s (bands at 13 k-points) to 25 s (bands at 29 k-points) on 4 vCPUs (Intel Xeon), summing to 50 s.", "r²SCAN+SOC single point with band energies (10 atoms, 25 k-points, with a search for the band edges over many further k-points): 17 s on 16 vCPUs (Intel Xeon).", "Together these used 9.8 vCPU-minutes."]}}